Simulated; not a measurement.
{"formula": "Ni6Sn2P", "space_group": "P-62m", "property": "relaxed structure and formation energy", "method": {"name": "r²SCAN", "program": "dft", "known_error": "On alloys and other crystals with few anions or none in our tests, it missed measured formation enthalpies by 0.05 eV per atom and volumes by 1.5% on average. Its competing phases and elements may have used any of our builds. Put on one zero, their energies agreed within 0.13 meV per atom in nine of ten, but about one magnetic run in fifty ended in another state."}, "notes": ["A learned potential took the relaxation's first steps, and DFT finished it. No distortion of lower symmetry was looked for, except any that an order of spins or orbitals brings, so the crystal may be unstable against one.", "The values with spin–orbit coupling rest on a further run, with no atom moved. All the others leave it out.", "The hull is built from a list of measured and predicted phases of these elements, in the same method. Most of those were relaxed by a learned potential and then loosely by DFT, which in a few left the potential's cell as it was.", "In our tests the cohesive energies of 22 transition metals missed by 0.4 eV per atom on average, and a compound carries its elements' errors in proportion.", "The states at the Fermi level are averaged over about 0.1 eV.", "A label such as Ni1 counts that element's sites, in the structure's order.", "Our list of phases has no other structure of this formula, so none was compared.", "r²SCAN puts grey tin, the reference for Sn, about 0.1 eV per atom too far below white tin, the metal (against the real difference in Mehl et al., arXiv:2010.07168). So a metal's formation energy can be about 0.1 eV too high for each Sn atom, as our fit to measured intermetallics also finds, with a wide scatter. That changes its energy above the hull only where elemental Sn is a competing phase."], "structure": {"cell": {"a": 6.438, "c": 3.278}, "sites": [["Ni", "3f", 0.2336, 0, 0], ["Ni", "3g", 0.6432, 0, 0.5], ["Sn", "2c", "1/3", "2/3", 0], ["P", "1b", 0, 0, 0.5]], "relaxed_in": "r²SCAN", "before_relaxation": {"source": "a guess, made by putting other elements into another crystal's structure, and relaxing or resizing it with learned potentials", "space_group": "P-62m", "cell": {"a": 6.433, "c": 3.278}, "sites": [["Ni", "3f", 0.2332, 0, 0], ["Ni", "3g", 0.6423, 0, 0.5], ["Sn", "2c", "1/3", "2/3", 0], ["P", "1b", 0, 0, 0.5]]}}, "values": {"formation_energy_eV_per_atom": -0.249, "energy_above_hull_meV_per_atom": 73, "cohesive_energy_eV_per_atom": 4.45, "band_gap_eV": 0.0, "states_at_fermi_level_per_eV_per_atom": 0.24, "unenhanced_sommerfeld_coefficient_mJ_per_K2_per_mol_of_atoms": 0.56, "density_g_per_cm3": 8.76, "volume_Å3_per_atom": 13.07, "magnetic_order": "none", "formation_energy_with_spin_orbit_eV_per_atom": -0.248, "band_gap_with_spin_orbit_eV": 0.0, "states_at_fermi_level_with_spin_orbit_per_eV_per_atom": 0.24, "dimensions_of_bonding": 3, "is_polar": false, "nearest_neighbours_Å": {"Ni–P": 2.22, "Ni–Sn": 2.53}, "neighbours": {"Ni1": "2 P at 2.22 Å (95° apart), 2 Sn at 2.53 Å and 6 Ni at 2.60 Å", "Ni2": "1 P at 2.30 Å, 4 Ni at 2.60 Å and 4 Sn at 2.64 Å", "Sn": "9 Ni (3 at 2.53 and 6 at 2.64 Å)", "P": "9 Ni (6 at 2.22 and 3 at 2.30 Å) [PNi₉ tricapped trigonal prism]"}, "shortest_distances_of_other_pairs_Å": {"Sn–Sn": 3.28}, "lowest_mixture_of_other_formulas": [{"formula": "Ni5SnP", "space_group": "P4/mmm", "share_of_atoms": 0.598, "formation_energy_eV_per_atom": -0.347, "structure_is_by_analogy": true}, {"formula": "Ni6Sn5", "space_group": "C2/c", "share_of_atoms": 0.282, "formation_energy_eV_per_atom": -0.226, "structure_is_from": "our own calculations"}, {"formula": "Ni10SnP3", "space_group": "P-3m1", "share_of_atoms": 0.12, "formation_energy_eV_per_atom": -0.424, "structure_is_from": "the Materials Project"}], "energy_above_that_mixture_meV_per_atom": 73}, "notes_on_the_results": {"notes": ["The formation energy is relative to ferromagnetic fcc Ni, grey Sn and black P (measured enthalpies usually start from red P or else from white P, which lies higher).", "The relaxed crystal is itself among the listed phases, one built by analogy with a form of Ni₆Ge₂P.", "No lower state came from starting with parallel spins."]}, "run_times": {"relaxation_and_ground_state": ["The learned potential PET-OMat, first guess at the structure, which DFT may not use (9 atoms): 10 s on 4 vCPUs (AMD EPYC).", "r²SCAN single point, 5 runs (9 atoms): from 15 s (396 k-points, light settings) to 30 s (396 k-points, spin-polarised, light settings) on 4 vCPUs (Intel Xeon), summing to 1.9 min.", "r²SCAN relaxation (9 atoms, 396 k-points, 6 steps): 33 s on 4 vCPUs (Intel Xeon).", "r²SCAN single point with band energies (9 atoms, 432 k-points, bands at 162 k-points): 51 s on 4 vCPUs (Intel Xeon).", "r²SCAN single point with density of states (9 atoms, 225 k-points, 1,800-point k-mesh for the density of states): 41 s on 4 vCPUs (Intel Xeon).", "r²SCAN+SOC single point with density of states (9 atoms, 225 k-points, 1,800-point k-mesh for the density of states): 34 s on 16 vCPUs (Intel Xeon).", "Together these used 26 vCPU-minutes."]}}